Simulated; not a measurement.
{"formula": "LiCoPO4", "space_group": "C2/c", "property": "Bader charges", "method": {"name": "r²SCAN+U (U = 2.3 eV on Co), with Bader's analysis of the density", "program": "our DFT code", "known_error": "In our tests on over 100 crystals, our DFT code's and VASP's mean charges of an element differed by 0.01 e in the median, and by about 0.3 e at most, in perchlorates, where our DFT code's match a calculation with all the electrons."}, "notes": ["A Bader charge is not an oxidation state: in a salt it's usually smaller, and in an alloy it also counts how the atoms share the space.", "Our own script averages the atoms' charges, and gives any maximum of the density on a bond between two like atoms of a non-metal or metalloid to those atoms.", "The remaining notes are on the crystal's structure and ground state.", "In our tests on oxides, the gap in r²SCAN with a U missed measured ones by 0.5 eV on average, and was about as often too wide as too narrow.", "r²SCAN+U can choose the wrong magnetic order, or give one to a crystal that really has none.", "With a U, an order of the d orbitals can distort a crystal far more than it really does."], "values": {"mean_charges_e": {"Li": 0.91, "Co": 1.48, "P": 3.87, "O": -1.56}, "mean_basin_volumes_Å3": {"Li": 3.1, "Co": 9.1, "P": 2.8, "O": 13.4}}, "structure": {"cell": {"a": 5.447, "b": 8.168, "c": 6.18, "beta": 90.32}, "sites": [["Li", "4e", 0, 0.3293, 0.25], ["Co", "4a", 0, 0, 0], ["P", "4e", 0, 0.6483, 0.25], ["O", "8f", 0, 0.2469, 0.5459], ["O", "8f", 0.228, 0.4681, 0.7507]], "relaxed_in": "r²SCAN+U (U = 2.3 eV on Co)", "starting_structure": "a calculated one from the Materials Cloud three-dimensional crystals database, as copied in the data set Massive Atomic Diversity"}, "ground_state": {"method": "r²SCAN+U", "program": "our DFT code", "energy_above_hull_meV_per_atom": 0, "magnetic_order": "antiferromagnetic"}, "notes_on_the_results": {"notes": ["The remaining notes are on the crystal's structure and ground state.", "The crystal's structure is within 0.1 Å of space group Cmcm.", "The crystal's relaxation began in space group Cmcm with 14 atoms in the primitive cell, and didn't keep that symmetry."]}, "run_times": {"this_property": ["Our DFT code, r²SCAN+U single point with Bader charges (28 atoms, 144 k-points, spin-polarised): 36 s on 16 vCPUs (AMD EPYC)."]}}